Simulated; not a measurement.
{"formula": "SrPd2P2", "space_group": "I4/mmm", "property": "pair of antisites", "of": {"defect": "Pd and Sr on each other's sites", "charge": 0}, "method": {"name": "r²SCAN supercell, relaxed in a fixed cell", "program": "dft", "known_error": "It wasn't checked against measurement; in our tests larger cells changed it by up to 0.52 eV, and may change it by more where the two atoms aren't neighbours or leave their sites."}, "notes": ["Two nearby atoms of unlike elements, from among Pd and Sr, were exchanged in a supercell of 50 atoms that repeats every 9.5 Å, and all atoms were relaxed in the fixed cell."], "caution": "The crystal's structure or ground state is in some doubt; see the notes after the results.", "structure": {"cell": {"a": 4.25, "c": 9.768}, "sites": [["Sr", "2a", 0, 0, 0], ["Pd", "4d", 0, 0.5, 0.25], ["P", "4e", 0, 0, 0.3862]], "relaxed_in": "r²SCAN", "starting_structure": "a measured one from the Crystallography Open Database"}, "values": {"energy_to_exchange_two_nearby_atoms_eV": 4.12}, "ground_state": {"method": "r²SCAN", "program": "dft", "energy_above_hull_meV_per_atom": 6, "magnetic_order": "none"}, "notes_on_the_results": {"notes": ["The cheapest pair that stays exchanged is Pd–Sr (5.34 Å), whose exchange takes 4.12 eV.", "The mean distance to the atoms that were nearest to each site goes from 2.51 to 2.98 Å with Sr on Pd's site (4 P, which end at 2.91 to 3.06 Å) and from 3.22 to 3.16 Å with Pd on Sr's site (8 Pd and 8 P, which end at 2.41 to 4.18 Å). Those atoms are each site's nearest before the swap, and needn't be so afterwards. The distances that shorten by 0.4 Å or more, to under 3.6 Å, are 3 P–Pd from 3.20 to 2.46 Å, 1 P–Pd from 4.14 to 2.47 Å, 2 Pd–Pd from 3.24 to 2.82 Å, 2 Pd–Sr from 4.25 to 3.52 Å, 1 P–Sr from 4.14 to 3.29 Å, 1 Pd–Pd from 4.25 to 3.50 Å and 3 more, which may include new bonds. In all, 2 Pd, 1 Sr and 1 P move by 0.9 to 1.6 Å.", "A learned potential (PET-OMat) gave DFT its first guess. It also pushed the atoms around this pair to look for other minima, and the lowest that it reached in that way led DFT to the form that counts. Also relaxed: Pd–Sr (5.34 Å) from its first guess, 0.10 eV higher. Pd–Sr (3.24 Å) doesn't count, since on relaxing one of the two atoms goes back to its own site. But the exchange of Pd–Sr (3.24 Å) then leaves another defect, with an atom of Pd 2.3 Å from the nearest Pd site. That takes only about 2.9 eV, on the relaxation's k-points and with no further check, so the crystal may disorder more easily than its swap suggests.", "The remaining notes are on the crystal's structure and ground state.", "Learned potentials relaxed some other structures of this formula and put them higher, and DFT didn't calculate them, so one may still be lower."]}, "run_times": {"this_property": ["The learned potential PET-OMat, relaxations of a supercell with an antisite pair, 2 runs (50 atoms, 1 defect position): 34 to 49 s each on 16 vCPUs (AMD EPYC).", "r²SCAN relaxation in a fixed cell, 4 runs (50 atoms, 18 k-points): from 41 s (4 steps) to 1.9 min (16 steps) on 16 vCPUs (AMD EPYC), summing to 4.8 min.", "r²SCAN single point, 8 runs (50 atoms): from 54 s (18 k-points, spin-polarised) to 3.8 min (180 k-points) on 16 vCPUs (AMD EPYC), summing to 14 min.", "r²SCAN single point, 2 runs (5 atoms): 11 s (180 k-points) and 48 s (1,800 k-points) on 4 vCPUs (AMD EPYC).", "Together these used 5.3 vCPU-hours.", "Its runs, timed or not, include those on the perfect crystal."]}}